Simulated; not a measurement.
{"formula": "CuInTi4Se8", "space_group": "R3m", "property": "orbital make-up of the electronic states", "method": {"name": "r²SCAN, with Löwdin's projections of the states", "program": "our DFT code", "known_error": "In our tests on 61 crystals, our DFT code and VASP agreed within 0.05 eV on a centre and 1 point on a share nine times in ten, but another choice of orbitals often changes a share by 10 to 60% of itself, and typically moves a centre by 0.1 eV, or by 0.3 for an early metal's d and 0.7 for a metal's p."}, "notes": ["Our DFT code projects the states on free atoms' orbitals, made orthogonal by Löwdin's method, and our own script averages over energy, so counts and shares are approximate.", "A shell's centre is the mean energy of the middle 80% of its filled states, over all its element's atoms, and its marks are the means around their 10% and 90% points. Its count includes its share of the bonds, so a formally empty shell has one too.", "Energies are from the valence-band top, and states are counted down to −12 eV, or −17 for In 5s, In 5p, Ti 3d and Se 4p. A shell may have gaps between its marks, so its centre is a mean and needn't be a level. Weight in a distant band can pull a mark far out, and the centre too.", "The shares of the highest filled and the lowest empty state are means over any states that are degenerate with them. Those within 0.3 eV can differ, since a flatter band nearby can outweigh that state.", "The rest of the states lies in shells that aren't named, such as most elements' outer s, or in no orbital, as between the atoms. Most metals' empty p shells aren't projected on, so their neighbours' counts and shares take in part of that weight.", "These states are calculated without spin–orbit coupling, which would split In 5p and Se 4p.", "The remaining notes are on the crystal's structure and ground state.", "r²SCAN can choose the wrong magnetic order, or give one to a crystal that really has none."], "caution": "The crystal's structure or ground state is in some doubt; see the notes after the results.", "structure": {"cell": {"a": 7.582, "c": 18.771}, "sites": [["Cu", "3a", 0, 0, 0], ["In", "3a", 0, 0, 0.2538], ["Ti", "3a", 0, 0, 0.6247], ["Ti", "9b", 0.1881, 0.8119, 0.4528], ["Se", "3a", 0, 0, 0.3904], ["Se", "3a", 0, 0, 0.8734], ["Se", "9b", 0.1613, 0.8387, 0.7044], ["Se", "9b", 0.1811, 0.8189, 0.1988]], "relaxed_in": "r²SCAN", "starting_structure": "a calculated one from the Open Quantum Materials Database"}, "values": {"filled_shells": {"Cu 3d": {"electrons_per_atom": 9.7, "centre_eV": -2.32, "lower_mark_eV": -4.1, "upper_mark_eV": -1.3}, "In 5s": {"electrons_per_atom": 1.0, "centre_eV": -6.83, "lower_mark_eV": -13.6, "upper_mark_eV": -3.1}, "In 5p": {"electrons_per_atom": 1.5, "centre_eV": null, "lower_mark_eV": null, "upper_mark_eV": -1.9}, "Ti 3d": {"electrons_per_atom": 2.7, "centre_eV": -2.17, "lower_mark_eV": -6.2, "upper_mark_eV": -0.1}, "Se 4p": {"electrons_per_atom": 4.7, "centre_eV": -3.39, "lower_mark_eV": -5.3, "upper_mark_eV": -1.7}}, "shares_within_0.3_eV_of_the_valence_band_top_percent": {"Ti 3d": 85, "Se 4p": 9, "Cu 3d": 2, "In 5p": 1, "the rest": 3}, "shares_within_0.3_eV_of_the_conduction_band_bottom_percent": {"Ti 3d": 86, "Se 4p": 7, "In 5s": 1, "In 5p": 1, "Cu 3d": 1, "the rest": 4}, "shares_of_the_highest_filled_state_percent": {"Ti 3d": 82, "Se 4p": 11, "Cu 3d": 2, "In 5p": 1, "the rest": 3}, "shares_of_the_lowest_empty_state_percent": {"Ti 3d": 91, "Se 4p": 4, "In 5p": 1, "the rest": 3}}, "ground_state": {"method": "r²SCAN", "program": "our DFT code", "energy_above_hull_meV_per_atom": 12, "magnetic_order": "antiferromagnetic"}, "notes_on_the_results": {"notes": ["Part of In 5p lies far down, among the s bands, which pull its lower mark down to −13.5 eV, and can pull its centre too, which comes out at −6.32 eV, so neither is given as a value.", "The remaining notes are on the crystal's structure and ground state.", "The crystal's relaxation began in space group F-43m with 14 atoms in the primitive cell, and didn't keep that symmetry.", "Without a U, the gap in r²SCAN of a compound with moments on an open d shell can be several times too narrow."]}, "run_times": {"this_property": ["Our DFT code, r²SCAN single point with density of states (28 atoms, 5×5×5 k-mesh, 9×9×9 k-mesh for the density of states, spin-polarised): 3.3 min on 16 vCPUs (AMD EPYC)."]}}